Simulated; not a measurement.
{"formula": "Pb5S2I6", "space_group": "C2/m", "property": "an insulator's optical gap, which is its quasiparticle gap less the exciton's binding", "method": {"name": "G₀W₀ with the Wannier–Mott model, starting from the crystal as relaxed in r²SCAN+rVV10", "program": "dft", "as_run": ["Optical gap by G₀W₀, with the Wannier–Mott model in place of the Bethe–Salpeter equation, in the DFT code, from r²SCAN's states on its structure from r²SCAN+rVV10. Spin–orbit coupling, phonons and the ions' screening are left out."], "by_quantity": ["optical gap: G₀W₀ and the Wannier–Mott model, for the lowest exciton, which may be dark or indirect; with the binding by the Wannier–Mott model"], "in_general": "The lowest singlet exciton's binding energy is taken off G₀W₀'s gap from r²SCAN, which copper can make 1 eV too low. Spin–orbit coupling, phonons and the ions' screening are left out. The result missed 45 measured optical gaps above 3 eV by 0.4 eV on average, against HSE06's 0.8. It was 0.3 eV too high in d⁰ and f⁰ oxides under 5 eV, probably partly because our basis is incomplete, and averaged 0.3 too low above 5 eV. The DFT code calculates the quasiparticle levels and solves the equation. Our own scripts extrapolate both in k-points and basis, subtract the binding from the gap, and solve the Wannier–Mott model for an exciton that is too wide.", "caveats": ["No parameter was fitted to measurement, but r²SCAN is G₀W₀'s usual start here because it came nearest to measured gaps in tests, which may have included this crystal."]}, "notes": ["Optical gap by G₀W₀, with the Wannier–Mott model in place of the Bethe–Salpeter equation, in the DFT code, from r²SCAN's states on its structure from r²SCAN+rVV10. Spin–orbit coupling, phonons and the ions' screening are left out."], "caution": "Some of these results are doubtful; see the notes after them.", "structure": {"cell": {"a": 14.4, "b": 4.451, "c": 14.642, "beta": 98.04}, "sites": [["Pb", "2a", 0, 0, 0], ["Pb", "4i", 0.127, 0, 0.4637], ["Pb", "4i", 0.216, 0, 0.7606], ["S", "4i", 0.281, 0, 0.5951], ["I", "4i", 0.1193, 0, 0.2036], ["I", "4i", 0.3633, 0, 0.0645], ["I", "4i", 0.4268, 0, 0.3557]], "relaxed_in": "r²SCAN+rVV10", "starting_structure": "a measured one from the Crystallography Open Database"}, "values": {"optical_gap_by_G₀W₀_and_the_Wannier–Mott_model_in_eV": "2.69 (with the binding by the Wannier–Mott model)", "energy_of_the_lowest_direct_exciton_by_G₀W₀_and_the_Wannier–Mott_model_in_eV": 2.69, "excess_of_the_least_direct_gap_over_the_band_gap_by_G₀W₀_before_the_exciton_in_eV": 0, "binding_energy_of_the_exciton_that_the_optical_gap_counts_in_eV": "0.1 (by the Wannier–Mott model)", "band_gap_by_G₀W₀_before_the_exciton_in_eV": 2.79, "is_found_to_have_a_dark_or_weak_lowest_exciton_with_no_bright_line_within_0.4_eV_(counted_as_no_if_its_brightness_isn't_calculated)": false}, "notes_on_the_results": {"notes": ["Band gap by G₀W₀: 2.79 eV, direct, at the zone-boundary point k = (1, 0, 0). Here k is in the reciprocal axes of the conventional cell.", "The exciton is too wide for the equation's k-meshes, so its binding there isn't settled. The Wannier–Mott model stands in, with r²SCAN's masses and an electronic permittivity of 7.00 by perturbation theory. It gives a binding energy of 0.10 eV. The model is solved variationally, with a hydrogen-like orbit that has its own radius along each axis, since a mean over directions would bind this exciton too weakly. The exciton's brightness isn't calculated.", "Optical gap: 2.69 eV, with a numerical error of about 0.09 eV.", "Spin–orbit coupling narrows r²SCAN's gap by 0.52 eV, which isn't included."], "on_the_method": {"caveats": ["The exciton is too wide for the equation's k-meshes, so its binding there isn't settled. The Wannier–Mott model stands in, with r²SCAN's masses and an electronic permittivity of 7.00 by perturbation theory. It gives a binding energy of 0.10 eV."], "uncertainty_of_the_calculation": {"optical gap": "0.09 eV"}}}, "run_times": {"this_calculation": ["G₀W₀@r²SCAN quasiparticle energies with their ground state, 3 runs (13 atoms): from 22 s (3 k-points, 1,147 bands, 100 eV screening cutoff) to 44 s (5 k-points, 1,147 bands, 100 eV screening cutoff) on 4 vCPUs (Intel Xeon), summing to 1.8 min.", "G₀W₀@r²SCAN quasiparticle energies with their ground state, 2 runs (13 atoms): 35 s (15 k-points, 1,147 bands, 100 eV screening cutoff) and 99 s (3 k-points, 2,348 bands, 165 eV screening cutoff) on 16 vCPUs (Intel Xeon).", "G₀W₀@r²SCAN quasiparticle energies with their ground state (13 atoms, 3 k-points, 4,535 bands, 260 eV screening cutoff): 1.9 min on 60 vCPUs (AMD EPYC).", "r²SCAN+rVV10 single point with band energies (13 atoms, 24 k-points, bands at 4 k-points): 9 s on 4 vCPUs (Intel Xeon).", "r²SCAN single point, 2 runs (13 atoms): 9 s (24 k-points) and 20 s (80 k-points) on 4 vCPUs (AMD EPYC).", "r²SCAN single point with band energies, 3 runs (13 atoms): from 8 s (24 k-points, bands at 63 k-points) to 19 s (80 k-points, bands at 53 k-points) on 16 vCPUs, summing to 38 s.", "r²SCAN single point with band energies, 2 runs (13 atoms): 10 s (24 k-points, bands at 10 k-points) and 13 s (80 k-points, bands at 1 k-point) on 4 vCPUs (AMD EPYC).", "r²SCAN DFPT permittivity and Born charges with their ground state (13 atoms, 60 k-points, 80-point k-mesh for the field's response in a reduced basis): 8.9 min on 16 vCPUs (Intel Xeon).", "BSE@r²SCAN singlet and triplet excitons with their ground state and RPA screening, 4 runs (13 atoms, 13 valence and 4 conduction bands, 373 empty bands in the screening, 50 eV screening cutoff): from 52 s (12 k-points) to 4.2 min (36 k-points) on 16 vCPUs (Intel Xeon), summing to 8.4 min.", "r²SCAN+SOC single point with band energies (13 atoms, 24 k-points, with a search for the band edges over many further k-points): 16 s on 16 vCPUs (AMD EPYC).", "Together these used 7.6 vCPU-hours."]}}